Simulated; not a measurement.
{"formula": "TiSnO4", "space_group": "Cm", "property": "band gap", "method": {"name": "HSE06, without phonons or spin–orbit coupling, but for the values that name the coupling", "program": "dft", "known_error": "In our tests on 25 oxides of early transition metals to which it gave 2 to 4 eV, HSE06 missed the measured gap, mostly an edge of absorption, by 0.4 eV on average, and was usually too wide."}, "notes": ["The change that spin–orbit coupling makes to the gap is from HSE06 made self-consistent with it."], "structure": {"cell": {"a": 9.078, "b": 6.603, "c": 7.346, "beta": 112.33}, "sites": [["Ti", "2a", 0, 0, 0], ["Ti", "2a", 0.02, 0, 0.5073], ["Ti", "2a", 0.3414, 0, 0.8175], ["Sn", "2a", 0.343, 0, 0.317], ["Sn", "2a", 0.6761, 0, 0.1499], ["Sn", "2a", 0.6811, 0, 0.6532], ["O", "2a", 0.1153, 0, 0.7772], ["O", "2a", 0.2446, 0, 0.5303], ["O", "2a", 0.4383, 0, 0.1052], ["O", "2a", 0.5667, 0, 0.8463], ["O", "2a", 0.7909, 0, 0.4534], ["O", "2a", 0.9136, 0, 0.1893], ["O", "4b", 0.0144, 0.297, 0.4802], ["O", "4b", 0.1692, 0.1922, 0.1442], ["O", "4b", 0.351, 0.3019, 0.829]], "relaxed_in": "r²SCAN", "starting_structure": "a calculated one from the Materials Project"}, "values": {"band_gap_eV": 3.67, "gap_type": "direct", "valence_top_at": "Γ", "conduction_bottom_at": "Γ", "least_direct_gap_eV": 3.67, "band_gap_with_spin_orbit_eV": 3.67, "least_direct_gap_with_spin_orbit_eV": 3.67}, "ground_state": {"method": "r²SCAN", "program": "dft", "energy_above_hull_meV_per_atom": 34, "band_gap_eV": 2.43, "band_gap_with_spin_orbit_eV": 2.43, "magnetic_order": "none"}, "notes_on_the_results": {"notes": ["The remaining notes are on the crystal's structure and ground state.", "Another structure of this formula, one from the Materials Project in space group Cmmm, lies 9 meV per atom below the crystal."]}, "run_times": {"this_property": ["HSE06 single point with band energies (18 atoms, 48 k-points, bands at 2 k-points): 33 s on 16 vCPUs (AMD EPYC).", "HSE06 single point (18 atoms, 18 k-points): 12 s on 16 vCPUs (AMD EPYC).", "HSE06+SOC single point (18 atoms, 18 k-points): 64 s on 16 vCPUs (AMD EPYC).", "Together these used 29 vCPU-minutes."]}}